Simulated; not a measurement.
{"formula": "Mg2MnO4", "space_group": "P4_122", "property": "lattice thermal conductivity", "of": {"temperature_K": 300}, "method": {"name": "the phonons' Boltzmann equation with three-phonon, four-phonon and isotope scattering but none by spins, and wave-like tunnelling between branches, on forces from r²SCAN+U", "program": "The DFT code, phono3py 4.13 and FourPhonon 1.3, with our own scripts for the force constants", "known_error": "In our test of r²SCAN near 300 K on 44 crystals that are bonded in three dimensions, it lay typically 13% above single crystals' measured values and 50% above polycrystals', and one in ten was off by a factor of 2. None of those was a metal or a magnet, or held hydrogen."}, "notes": ["The conductivity is a mean over directions, for the perfect lattice as it is at 0 K, whether or not that survives to this temperature.", "The force constants were fitted to the forces in 50 randomly displaced supercells, with Born charges found by perturbation theory with PBEsol+U, on the crystal as relaxed in that, with a U of 3.9 eV on Mn.", "The forces are those of the ferromagnetic state that was calculated, at 0 K. Heat that the spins carry is left out, and so is their scattering of phonons. That scattering would lower the lattice's part, above all where the spins are disordered. In our test at 300 K, MnF₂, MnO and MnTe, and NiO and Fe₂O₃ with a U, came out at 0.7 to 1.4 times their measured conductivities, but Cr₂O₃ at 3.4 times.", "The strongest bonds set the cubic forces' share, which says little of a loosely held atom.", "The carriers' medians are weighted by the heat that each mode carries, and that of the free path needn't be the product of the other two. These medians follow whichever modes still carry the heat, so more scattering can raise them.", "Branches are counted from the lowest at each wavevector.", "The phonons' mesh has 245 wavevectors, and a listed mode's share of the heat is that of all its equivalent wavevectors together. The modes nearest Γ also stand for the longer waves that the mesh misses, so their shares, and those of the lowest frequencies, depend on the mesh.", "Tunnelling between branches is in the conductivity, and is left out of the shares of the heat and of the medians.", "The crystal is taken as perfectly ordered, and any mixing of its elements on one kind of site, as in a solid solution, would usually lower the conductivity, and greatly if their masses differ widely.", "An element's sites are numbered in the order in which the structure lists them.", "The heat capacity and the diffusivity too are the vibrations' alone.", "Wavevectors q are in the reciprocal axes of the conventional cell.", "The remaining notes are on the crystal's structure and ground state.", "In our tests on oxides, the gap in r²SCAN with a U missed measured ones by 0.5 eV on average, and was about as often too wide as too narrow.", "r²SCAN+U can choose the wrong magnetic order, or give one to a crystal that really has none."], "caution": "The crystal's structure or ground state is in some doubt; see the notes after the results.", "values": {"conductivity_W_per_m_K": 26, "conductivity_by_axis_W_per_m_K": {"a": 25, "b": 25, "c": 27}, "isotopically_pure_conductivity_W_per_m_K": 26, "conductivity_in_100_nm_grains_W_per_m_K": 12, "conductivity_by_axis_within_one_100_nm_grain_W_per_m_K": {"a": 11, "b": 11, "c": 12}, "frequency_below_which_heat_is_carried_in_100_nm_grains_cm-1": {"50%": 120, "90%": 279}, "percent_of_heat_by_the_lowest_three_branches_in_100_nm_grains": 62, "lattice_thermal_diffusivity_mm2_per_s": 9.0, "isochoric_heat_capacity_MJ_per_m3_K": 2.86, "heat_carriers": {"median_free_path_nm": 130, "median_speed_km_per_s": 4.7, "median_lifetime_ps": 24, "percent_of_heat_capacity_that_carries_half_the_heat": 0.64}, "frequency_below_which_heat_is_carried_cm-1": {"50%": 90, "90%": 185}, "percent_of_heat_by_frequency_cm-1": {"0 to 50": 17, "50 to 100": 43, "100 to 150": 23, "150 to 200": 7, "200 to 250": 3, "250 to 300": 2, "over 300": 4}, "percent_of_heat_by_branch": {"1": 23, "2": 34, "3": 23, "4": 7, "5": 4, "6": 0, "7 to 84": 10}, "modes_that_carry_the_most_heat": [{"branch": 2, "at": "q = (1/7, 0, 0)", "equivalent_wavevectors": 4, "frequency_cm-1": 43, "speed_km_per_s": 5.2, "lifetime_ps": 140, "percent_of_heat": 6.8}, {"branch": 3, "at": "q = (1/7, 0, 1/5)", "equivalent_wavevectors": 8, "frequency_cm-1": 100, "speed_km_per_s": 8.4, "lifetime_ps": 26, "percent_of_heat": 5.3}, {"branch": 3, "at": "q = (1/7, 0, 0)", "equivalent_wavevectors": 4, "frequency_cm-1": 69, "speed_km_per_s": 8.4, "lifetime_ps": 42, "percent_of_heat": 5.1}, {"branch": 2, "at": "q = (1/7, 0, 1/5)", "equivalent_wavevectors": 8, "frequency_cm-1": 52, "speed_km_per_s": 4.6, "lifetime_ps": 63, "percent_of_heat": 4.0}, {"branch": 1, "at": "q = (0, 0, 1/5)", "equivalent_wavevectors": 2, "frequency_cm-1": 42, "speed_km_per_s": 5.2, "lifetime_ps": 140, "percent_of_heat": 3.3}, {"branch": 3, "at": "q = (1/7, 1/7, 1/5)", "equivalent_wavevectors": 8, "frequency_cm-1": 117, "speed_km_per_s": 7.7, "lifetime_ps": 19, "percent_of_heat": 2.9}, {"branch": 2, "at": "q = (0, 0, 1/5)", "equivalent_wavevectors": 2, "frequency_cm-1": 42, "speed_km_per_s": 5.1, "lifetime_ps": 120, "percent_of_heat": 2.8}, {"branch": 2, "at": "q = (1/7, 1/7, 0)", "equivalent_wavevectors": 4, "frequency_cm-1": 60, "speed_km_per_s": 5.0, "lifetime_ps": 71, "percent_of_heat": 2.6}], "heat_capacity_weighted_anharmonic_linewidth_percent_of_frequency": 0.63, "cubic_forces_at_classical_thermal_displacements_percent_of_harmonic": 14, "four_phonon_percent_of_heat_carrying_phonons_scattering": 2, "tunnelling_percent_of_conductivity": 2}, "structure": {"cell": {"a": 5.904, "c": 8.231}, "sites": [["Mg", "4a", 0, 0.2527, 0], ["Mg", "4c", 0.2496, 0.2496, 0.375], ["Mn", "4b", 0.5, 0.2506, 0], ["O", "8d", 0.0334, 0.2684, 0.7495], ["O", "8d", 0.2657, 0.4827, 0.9817]], "relaxed_in": "r²SCAN+U (U = 1.7 eV on Mn)", "starting_structure": "a guess, made by putting other elements into another crystal's structure, and relaxing or resizing it with learned potentials"}, "ground_state": {"method": "r²SCAN+U", "program": "dft", "energy_above_hull_meV_per_atom": 0, "magnetic_order": "ferromagnetic", "kind_of_order_is_decided_in_this_method": false}, "notes_on_the_results": {"notes": ["The conductivity would be 2% higher without four-phonon scattering, and unchanged in the relaxation-time approximation.", "Our own correction for the longest sound waves, which phono3py's mesh samples poorly, gives 17% of the conductivity.", "The grains' walls are taken to scatter every phonon. The conductivity in grains includes 0.62 W/(m K) of tunnelling, which was calculated again with the walls' scattering added to the modes' widths. The values by axis within one grain include tunnelling.", "By the fitted force constants, the lowest optical mode at Γ is 162 cm⁻¹, moving the atoms mostly perpendicular to c, with 38% of its kinetic energy on Mn, 37% on O (19% on O2 and 18% on O1) and 25% on Mg (19% on Mg1); and the lowest mode of the waves that double the cell, at Z, is 101 cm⁻¹, moving the atoms mostly perpendicular to c, with 38% of its kinetic energy on O (19% on O2 and 18% on O1), 35% on Mn and 28% on Mg (15% on Mg1 and 13% on Mg2). A mode can be low because its atoms are heavy, so these shares needn't show which atom is held most loosely.", "A separate calculation of its harmonic spectrum, by frozen waves, found no imaginary mode at its own wavevectors.", "The remaining notes are on the crystal's structure and ground state.", "The magnetic order is undecided, since the lowest states are too close to rank with confidence.", "The gap depends on the order: in r²SCAN+U and on the same k-points, another state, with opposed spins and no net moment, has a gap that is 0.23 eV wider."]}, "run_times": {"this_property": ["Drawing of randomly displaced supercells: 2 s on 4 vCPUs (Intel Xeon).", "r²SCAN+U single point, 54 runs (spin-polarised): from 15 s (112 atoms, 2 k-points) to 75 s (140 atoms, 2×2×2 k-mesh) on 16 vCPUs (AMD EPYC), summing to 29 min.", "PBEsol+U single point, 2 runs (28 atoms, spin-polarised): 16 s (36 k-points) and 42 s (150 k-points) on 4 vCPUs (AMD EPYC).", "PBEsol+U relaxation (28 atoms, 36 k-points, spin-polarised, 5 steps): 15 s on 16 vCPUs (AMD EPYC).", "PBEsol+U single point with band energies, 3 runs (28 atoms, 150 k-points, spin-polarised): from 21 s (bands at 18 k-points) to 34 s (bands at 64 k-points) on 16 vCPUs (AMD EPYC), summing to 88 s.", "PBEsol+U DFPT permittivity and Born charges with their ground state (28 atoms, 64 k-points, further k-points of its own for the field's response, spin-polarised): 54 s on 16 vCPUs (AMD EPYC).", "phono3py and FourPhonon, phonon Boltzmann transport with three-phonon scattering and randomly sampled four-phonon processes, after a fit of force constants to given forces (28 atoms, 245 three-phonon q-points): 6.0 min on 16 vCPUs (AMD EPYC).", "Together these used 10 vCPU-hours."]}}